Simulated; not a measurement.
{"formula": "NbP2S6", "space_group": "P1", "property": "one free layer's structure and bands, and the energy to peel it off the crystal", "method": {"name": "r²SCAN+rVV10, with HSE06 for the gap that is marked so", "program": "dft", "known_error": "Layers with moments or a Hubbard U are all but untested against measurement, and in our tests of r²SCAN+rVV10 on others its exfoliation energies lay within the wide scatter of measurements for three crystals and 35% under the one measurement for a fourth, the gaps of 11 monolayers were on average a fifth narrower than tunnelling spectra give on a substrate (which itself narrows them), and the ionisation energies of three dichalcogenides were within 0.15 eV of the usual values on a substrate, so that with the narrow gaps their affinities came out 0.4 to 0.6 eV too large, while wide-gap BN's ionisation energy was 1.5 eV too small. Those tests were all without HSE06."}, "notes": ["Here k is in the reciprocal vectors of the layer's cell.", "The layer's values leave out spin–orbit coupling.", "The free layer keeps the order of spins that it has within the crystal, and no other was tried.", "The shortest contact between the crystal's layers is S–S.", "The layer was relaxed with about 14 Å of vacuum between its images, keeping its symmetry, and wasn't tested for distortions or unstable vibrations. Its cell is converged to about 0.3% by its stress, with any steps made between relaxations in fixed cells.", "The space group and the ground state are the bulk crystal's, as are the sizes of the errors in the later notes, though their warnings about the method hold for the layer too.", "The remaining notes are on the crystal's structure and ground state.", "Without a U, the gap in r²SCAN+rVV10 of a compound with moments on an open d shell can be several times too narrow.", "r²SCAN+rVV10 can choose the wrong magnetic order, or give one to a crystal that really has none."], "caution": "Some of these results are doubtful; see the notes after them.", "structure": {"free_layer": {"layer_group_in_its_standard_setting": "c211", "cell": {"a": 6.01, "b": 6.075, "gamma": 119.65}, "columns": ["element", "x", "y", "height_Å", "moment_within_its_sphere_μB"], "atoms": [["Nb", 0.987, 0.974, 0.0, 0.59], ["P", 0.6717, 0.3349, -1.087, 0.02], ["P", 0.6632, 0.3349, 1.087, 0.02], ["S", 0.6954, 0.6715, -1.645, -0.01], ["S", 0.3282, 0.0294, -1.61, -0.01], ["S", 0.9808, 0.3105, -1.592, 0.01], ["S", 0.3297, 0.3105, 1.592, 0.01], ["S", 0.7012, 0.0294, 1.61, -0.01], ["S", 0.9761, 0.6715, 1.645, -0.01]], "relaxed_in": "r²SCAN+rVV10"}, "bulk_crystal": {"cell": {"a": 5.988, "b": 6.06, "c": 7.207, "alpha": 65.69, "beta": 65.79, "gamma": 60.43}, "sites": [["Nb", "1a", 0, 0, 0], ["P", "1a", 0.6274, 0.5848, 0.1709], ["P", "1a", 0.7315, 0.6981, 0.8272], ["S", "1a", 0.0767, 0.3885, 0.7439], ["S", "1a", 0.2592, 0.868, 0.252], ["S", "1a", 0.4226, 0.7434, 0.7506], ["S", "1a", 0.6164, 0.2216, 0.2549], ["S", "1a", 0.7933, 0.033, 0.7456], ["S", "1a", 0.9172, 0.5774, 0.2479]], "relaxed_in": "r²SCAN+rVV10", "starting_structure": "a calculated one from the Alexandria database"}}, "values": {"exfoliation_energy_meV_per_Å2": 16.5, "exfoliation_energy_meV_per_atom": 58, "layer_band_gap_eV": 0.66, "layer_gap_is_direct": null, "layer_least_direct_gap_within_one_spin_eV": 0.74, "layer_least_direct_gap_at": "a point near k = (0.34, 0.23)", "layer_band_gap_hse06_eV": 1.53, "layer_ionisation_energy_eV": 5.71, "layer_electron_affinity_eV": 5.05, "layer_magnetic_order": "ferromagnetic", "layer_net_moment_μB_per_formula_unit": 1.0, "layer_thickness_between_outermost_nuclei_Å": 3.29, "layer_strain_when_freed_percent": {"least": 0.2, "greatest": 0.4}, "layer_spacing_in_the_crystal_Å": 6.34, "shortest_contact_between_layers_Å": 3.65}, "ground_state": {"method": "r²SCAN+rVV10", "program": "dft", "energy_above_hull_meV_per_atom": 39, "magnetic_order": "ferromagnetic", "kind_of_order_is_decided_in_this_method": false}, "notes_on_the_results": {"notes": ["The layer's gap comes out indirect, with its valence top at a point near k = (0.16, 0.09) and its conduction bottom at a point near k = (0.32, 0.34), but by under 0.1 eV, too little for the method to settle.", "In HSE06, by the DFT code, at the same positions and without spin–orbit coupling, the layer's gap is 1.53 eV. The crystal's gap in HSE06 is 1.31 eV.", "The remaining notes are on the crystal's structure and ground state.", "The crystal's relaxation began in space group R3 with 9 atoms in the primitive cell, and didn't keep that symmetry.", "The magnetic order is undecided, since the lowest states are too close to rank with confidence."]}, "run_times": {"this_property": ["r²SCAN+rVV10 single point, 9 runs (9 atoms, spin-polarised): from 11 s (36 k-points, cell with vacuum) to 21 s (6×6×6 k-mesh) on 16 vCPUs (AMD EPYC), summing to 2.6 min.", "r²SCAN+rVV10 single point (9 atoms, 25 k-points, spin-polarised, cell with vacuum): 23 s on 4 vCPUs (AMD EPYC).", "r²SCAN+rVV10 relaxation in a fixed cell, 4 runs (9 atoms, 36 k-points, spin-polarised, cell with vacuum): from 15 s (6 steps) to 21 s (9 steps) on 16 vCPUs (AMD EPYC), summing to 70 s.", "r²SCAN+rVV10 single point with band energies, 3 runs (9 atoms, 25 k-points, spin-polarised, cell with vacuum): from 21 s (bands at 45 k-points) to 32 s (bands at 105 k-points) on 16 vCPUs (AMD EPYC), summing to 77 s.", "HSE06 single point with band energies, 2 runs (9 atoms, spin-polarised): 35 s (12 k-points, bands at 3 k-points, cell with vacuum) and 40 s (48 k-points, bands at 7 k-points) on 16 vCPUs (AMD EPYC).", "Together these used 1.7 vCPU-hours."]}}